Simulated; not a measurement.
{"formula": "Cu3Cr2O8", "space_group": "P-1", "property": "magnetic ground state among collinear orders", "method": {"name": "r²SCAN+U (U = 1 eV on Cr)", "program": "dft", "known_error": "On oxides and halides with a U in our tests, it told rightly whether a magnet has a net moment or is an antiferromagnet in 158 of 184, missed measured ordered moments by 0.3 μB on average, and gave an order to 10 of 11 that really have none. Its competing phases and elements may have used one too. Put on one zero, their energies agreed within 0.13 meV per atom in nine of ten, but about one magnetic run in fifty ended in another state."}, "notes": ["The moments are spins alone, and a site's is that within a sphere whose radius is about 0.4 of its atom's shortest bond.", "A label such as Cu1 counts that element's sites, in the structure's order.", "r²SCAN binds monovalent Cu in oxides too weakly against divalent Cu and the metal, by about 0.1 eV for each Cu atom in our test against measurement. So it makes Cu₂O unstable against CuO and Cu, though the real one is stable."], "caution": "Some of these results are doubtful; see the notes after them.", "values": {"magnetic_order": "ferrimagnetic", "kind_of_order_is_decided_in_this_method": true, "net_moment_μB_per_formula_unit": 1.0, "magnetisation_T": 0.076, "site_moments_μB": {"Cu1": 0.53, "Cu2": 0.57, "Cr": -0.59, "O1": 0.09, "O2": 0.12, "O3": 0.1, "O4": 0.11}, "spin_polarisation_at_fermi_level_percent": -100, "whole_band_gap_of_the_insulating_spin_eV": 1.86, "list_of_orders": [{"order": "the ground state's order (spins opposed in none of the Cu2–Cu2 pairs at 3.00 Å, all of the Cr–Cu1 pairs at 3.11 Å, all of the Cr–Cu2 pairs at 3.15 Å, all of the Cr–Cu1 pairs at 3.18 Å and all of the Cr–Cu2 pairs at 3.38 Å)", "energy_meV_per_magnetic_atom": 0}, {"order": "spins opposed in all of the Cu2–Cu2 pairs at 3.00 Å, all of the Cr–Cu1 pairs at 3.11 Å, all of the Cr–Cu2 pairs at 3.15 Å, all of the Cr–Cu1 pairs at 3.18 Å and none of the Cr–Cu2 pairs at 3.38 Å", "energy_meV_per_magnetic_atom": 12.7}, {"order": "spins opposed in all of the Cu2–Cu2 pairs at 3.00 Å, all of the Cr–Cu1 pairs at 3.11 Å, all of the Cr–Cu2 pairs at 3.15 Å, all of the Cr–Cu1 pairs at 3.18 Å and all of the Cr–Cu2 pairs at 3.38 Å", "energy_meV_per_magnetic_atom": 23}]}, "structure": {"cell": {"a": 5.093, "b": 5.301, "c": 6.458, "alpha": 71.2, "beta": 89.19, "gamma": 68.57}, "sites": [["Cu", "1a", 0, 0, 0], ["Cu", "2i", 0.2859, 0.2256, 0.3113], ["Cr", "2i", 0.36, 0.3579, 0.7811], ["O", "2i", 0.1254, 0.6857, 0.67], ["O", "2i", 0.2374, 0.2052, 0.0198], ["O", "2i", 0.3144, 0.637, 0.1722], ["O", "2i", 0.3779, 0.1565, 0.6176]], "relaxed_in": "r²SCAN+U (U = 1 eV on Cr)", "starting_structure": "a calculated one from the Open Quantum Materials Database"}, "ground_state": {"method": "r²SCAN+U", "program": "dft", "energy_above_hull_meV_per_atom": 50}, "notes_on_the_results": {"notes": ["By their coarse meshes of k-points, the list's energies can be several meV off.", "The polarisation is averaged over about 0.1 eV, and is negative since it favours the minority spin.", "Another structure of this formula, one built by analogy with a form of Cu₃V₂O₈, in space group P2_1/c, lies 7 meV per atom below the crystal.", "Spins are parallel out to 3.00 Å, and opposed in all of the Cr–Cu1 pairs at 3.11 Å and in all of the Cr–Cu2 pairs at 3.15 Å.", "This is the lowest state found from 42 collinear starts. The list's distances and energies, per Cu or Cr atom, are from rougher runs with fewer k-points, on the structure relaxed from parallel spins. Some spins of a parallel start turned over by themselves, so there is no relaxed parallel state to compare with. The list leaves out further states, from +24 up.", "The electrons with a U may settle in several states, and this is the lowest that a search found in this cell.", "It is a half-metal, with its gap in the majority spin.", "The crystal comes out as a metal with its U, which suits insulators: a U favours moments, and an order of charges or orbitals that would open a gap can be missed."]}}